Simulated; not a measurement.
{"formula": "MgZnTe2", "space_group": "Cm", "property": "second-order optical susceptibility", "method": {"name": "r²SCAN perturbation theory to third order, for the electrons at low frequency with the ions held, on the structure from r²SCAN+rVV10", "program": "The DFT code, with our own scripts for the figures over directions", "known_error": "In our tests on 17 crystals with gaps over 1.5 eV in r²SCAN, a main entry was typically 15% from the one measured with infrared light and at worst 3 times it, in NaNO₂, and small entries were far rougher."}, "notes": ["The response has local fields but no excitons, and keeps r²SCAN's own gap, which is about 2.1 eV on its k-mesh, though a mesh can miss the band edges.", "d is half of χ⁽²⁾, in Voigt's notation with x along a, y along b and z normal to both. Symmetry, and Kleinman's at low frequency, gives the entries that aren't listed, and all change sign in the inverted crystal.", "A powder's d is Kurtz and Perry's root mean square over orientations, which ignores phase matching. The largest d is a size, without its sign.", "A direction in square brackets is a lattice vector's.", "The values leave out spin–orbit coupling.", "The remaining notes are on the crystal's structure and ground state.", "The gap in r²SCAN+rVV10 is typically 20 to 30% too narrow, by our tests.", "With spin–orbit coupling a gap in r²SCAN+rVV10 is usually too narrow, so it needn't be nearer the real one than the gap without."], "caution": "The crystal's structure or ground state is in some doubt; see the notes after the results.", "values": {"powder_d_pm_per_V": 14.2, "largest_d_with_pump_and_harmonic_polarised_alike_pm_per_V": 29.5, "light_polarised_for_that_d": "along [101]", "d_pm_per_V": {"d31": -17.4, "d11": -14.3, "d12": 11.6, "d33": 7.56, "d32": 4.71, "d13": -2.13}, "refractive_indices_for_light_polarised": {"at θ = 10° from z and φ = 180° from x": 2.464, "along b": 2.499, "at θ = 80° from z and φ = 0° from x": 2.517}, "miller_ratio_pm_per_V": 0.1}, "structure": {"cell": {"a": 16.352, "b": 4.411, "c": 7.682, "beta": 117.47}, "sites": [["Mg", "2a", 0, 0, 0], ["Mg", "2a", 0.2435, 0, 0.9087], ["Zn", "2a", 0.4933, 0, 0.4899], ["Zn", "2a", 0.7493, 0, 0.4176], ["Te", "2a", 0.0528, 0, 0.7055], ["Te", "2a", 0.3096, 0, 0.3157], ["Te", "2a", 0.5658, 0, 0.2431], ["Te", "2a", 0.8096, 0, 0.8002]], "relaxed_in": "r²SCAN+rVV10", "starting_structure": "a calculated one from the Alexandria database"}, "ground_state": {"method": "r²SCAN+rVV10", "program": "dft", "energy_above_hull_meV_per_atom": 23, "magnetic_order": "none"}, "notes_on_the_results": {"notes": ["Miller's ratio is the powder's d over the cube of the mean linear susceptibility. The run bounds its own numerical error at 0.02 pm/V in an entry of d.", "The remaining notes are on the crystal's structure and ground state.", "Another structure of this formula, one from Alexandria in space group I-42d, lies 7 meV per atom below the crystal."]}, "run_times": {"this_property": ["r²SCAN DFPT Raman tensors and χ⁽²⁾ with their ground state (8 atoms, 75 k-points, 1,008-point k-mesh for the density and further k-points of its own for the field's response): 3.9 min on 16 vCPUs (AMD EPYC)."]}}